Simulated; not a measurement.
{"formula": "Rb2Ag2HgCl6", "space_group": "R-3m", "property": "band gap", "method": {"name": "HSE06, without phonons or spin–orbit coupling, but for the values that name the coupling", "program": "dft", "known_error": "In our tests on 80 compounds of Cu or Ag, HSE06 missed the measured gap by 0.35 eV on average, and was usually too narrow."}, "notes": ["The change that spin–orbit coupling makes to the gap is from HSE06 made self-consistent with it."], "values": {"band_gap_eV": 2.26, "gap_type": "direct", "valence_top_at": "Γ", "conduction_bottom_at": "Γ", "least_direct_gap_eV": 2.26, "band_gap_with_spin_orbit_eV": 2.19, "least_direct_gap_with_spin_orbit_eV": 2.19}, "structure": {"cell": {"a": 7.779, "c": 18.977}, "sites": [["Rb", "6c", 0, 0, 0.2284], ["Ag", "6c", 0, 0, 0.4252], ["Hg", "3a", 0, 0, 0], ["Cl", "18h", 0.1518, 0.8482, 0.0889]], "relaxed_in": "r²SCAN+rVV10", "starting_structure": "a calculated one from the Alexandria database"}, "ground_state": {"method": "r²SCAN+rVV10", "program": "dft", "energy_above_hull_meV_per_atom": 105, "band_gap_eV": 1.4, "band_gap_with_spin_orbit_eV": 1.33, "magnetic_order": "none"}, "run_times": {"this_property": ["HSE06 single point, 2 runs (11 atoms): 15 s (16 k-points) and 17 s (4×4×4 k-mesh) on 16 vCPUs (Intel Xeon).", "HSE06+SOC single point (11 atoms, 16 k-points): 78 s on 16 vCPUs (Intel Xeon).", "Together these used 29 vCPU-minutes."]}}